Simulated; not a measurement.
{"property": "capture of carriers at a defect's level", "host": "crystalline InGaZnO₄, with Ga and Zn ordered in rows", "formula": "InGaZnO4", "space_group": "P2/m", "defect": "Re on a site of Ga", "symbol": "Re_Ga", "level": "(+3/+2)", "series": ["Capture at the levels of Re_Ga in crystalline InGaZnO₄, with Ga and Zn ordered in rows", "Capture at the (+3/+2) level of Re_Ga in crystalline InGaZnO₄, with Ga and Zn ordered in rows, alone and with a neighbouring defect", "Capture at the (+3/+2) level of defects on a site of Ga in crystalline InGaZnO₄, with Ga and Zn ordered in rows", "Capture at the (+3/+2) level of Re on a cation's site, in several hosts"], "method": "Every value is calculated by DFT, and not measured, in our plane-wave PAW DFT code. Each is under its method's name: the screened hybrid HSE06; DD-r²SCAN, which is r²SCAN with a share of 1/ε∞ = 0.247 of unscreened exact exchange; the middle-range hybrid HISS; or plain r²SCAN, whose gap is too narrow. The cell has 168 sites, on r²SCAN's lattice, with one mean-value k-point and smooth cutoffs centred on 510 eV (HSE06 and HISS) and 540 eV (DD-r²SCAN and r²SCAN). Each charge's start came from a search of many sites, shapes and spins in r²SCAN and HSE06. HSE06 relaxed those starts. To find two states that a downhill path joins, one charge's structure is then given the other charge and relaxed. Each method relaxed both states at those spins, and followed each along the line through the minima, with closed shells kept unpolarised. Lower electronic states were searched for at both minima's structures, and not at the other points. The points take a looser SCF tolerance than the default, which moved a test's energy by under 0.2 meV. Where the carrier leaves its orbital on the defect, the difference of the two curves is extended as a straight line. Levels have Kumagai and Oba's correction (Phys. Rev. B 89, 195205), and count from that method's own band edges. The ions beyond the cell are added, as a second vibration that a point charge displaces, to the relaxation energies, Huang–Rhys factors, light, barriers and cross-sections. Cross-sections follow Alkauskas, Yan and Van de Walle (Phys. Rev. B 90, 075202), on each method's anharmonic curves. All take HSE06's electron–phonon coupling with the bands within 26 meV of the edge, uncorrected for the cell's charge, and a point charge's Sommerfeld factor at HSE06's harmonic mean mass. That analysis is by our own code. There is no spin–orbit coupling, dispersion term, vibrational entropy or narrowing of the gap by vibrations.", "lab_check": {"result": "This kind missed most of the marks that were set before it was compared with measurements. Only its levels passed. The figures are HSE06's, mostly for Si, Ge and GaN, and no gate oxide or silicon nitride was checked.", "levels": "Passed in HSE06 and DD-r²SCAN, and missed in the other two. 55 of 57 were found, and missed by 0.13 eV on average (10% of the gap), and by up to 0.67. DD-r²SCAN's missed by 0.13, HISS's by 0.18 and r²SCAN's by 0.28. Differences within a host missed by 0.14 eV, which is 90% of their mean size, though those over 0.2 eV had the right sign in 93% of pairs. The only three in oxides (Ga₂O₃ and ZnO) were all about 0.4 eV too shallow (34 to 71% of their depth). HSE06's gaps of GaN and AlN are 8% too narrow, and the other hybrids' 5 to 16% too wide. Oxides' gaps may be further off.", "relaxation_energies": "Missed. 20 were too large by 0.17 eV on average (53% of the measured mean), as an offset and not a factor, and the other hybrids' were larger still. In GaN about 0.07 eV of that comes from how the measured ones are defined. Changes within a host were good to 28%, and those over 0.1 eV had the right sign in 96% of pairs. Ten phonon energies were 37% too low, largely as they leave out the ions beyond the cell.", "light": "Missed. All 16 energies were too low, by 0.45 eV on average (17%; DD-r²SCAN's missed by 12% and HISS's by 11%) and by up to 1.3 in ZnO, though changes over 0.2 eV within a host all had the right sign. Ten widths in GaN were within 11% on average, but their order was unreliable.", "cross_sections": "Missed badly. 30 of 44 got a value. The 16 that release under three times their relaxation energy were off by a median factor of 10, and by up to 10⁵. The other 14 were off by a median factor of about 6,000, and by up to 10¹⁰ or more, nearly all too low, as were all 7 at attractive centres.", "barriers": "Missed. The cross-sections' own had a value for only 11, which missed by 0.02 eV on average, or as much as their size. Of the 16 classical barriers on the curves, 8 were under 0.1 eV, and the rest were 0.12 to 2.3 eV. So a high barrier or a small cross-section here doesn't show that the real capture is slow."}, "known_error": "A random sample, of 69 levels of 25 defects, was repeated in HSE06 in a cell about twice as large, at one k-point. In gaps over 2 eV the levels moved by 0.3% of the gap on average, the relaxation energies by 1.5% of their mean and the barriers by 5% of theirs. In narrower gaps those were 1.3%, 7% and 27%, the last mostly in a few cases. Cross-sections typically moved under twofold, but at worst by over 10⁵ (in Ge). By the later, fuller set of those repeats, about one in nine distances between the minima, and one in seven Huang–Rhys factors, moved by 10% or more. Searching 26 crossings in all coordinates changed their barriers by about 20% of their mean, and lowered 5 by over 0.1 eV. In a small cell, VASP's HSE06 repeated 172 sums of the two relaxation energies to 0.3% of their mean in the wider gaps, and to 0.5% in the narrower. In one more it ended in another electronic state, and was 55% higher. A barrier that rests on an extended curve is rough. Searching 47 defects again, with three times the random moves, found a state that was over 0.1 eV lower at 5 of their 154 stable charges (3%), all in oxides.", "definitions": "Q is the mass-weighted distance along the straight line from the higher charge's minimum (x = 0) to the lower's (x = 1). A charge's relaxation energy is its energy at the other's structure above its own minimum. Its phonon energy is from the cell's curvature along Q about that minimum, and its Huang–Rhys factor counts the phonons in its relaxation. A barrier on the curves is the least classical energy at which the two states meet, with the carrier at its band's edge. Tunnelling or a crossing off the line can make a real activation energy far lower, and a repulsive centre's field adds to it. Marcus's is (released − λ)²/4λ, for the mean relaxation energy λ, where the two are within twofold. A capture is inverted if it releases more than the final charge's relaxation energy. Light's energies are vertical ones, between the level and that band's edge. They're given where they lie in the gap and both charges keep the carrier on the defect, and don't show that it glows. A width is at half height, for a Gaussian. It takes one vibration along the line for all those in the cell, and so is narrower than they would give wherever soft and stiff ones both take part. A cross-section is for direct capture by many phonons alone, into one final structure, and is the coefficient over √(3kT/m), with the density-of-states mass. It leaves out capture through excited or hydrogen-like states, other vibrations, Auger capture and light, so a real one can be far larger. The carrier is taken to be in its band, though many oxides trap holes by themselves. A host's atom between the sites, with an empty site beside it, has sometimes just swung aside by about 1 Å, with its bonds whole. A small v is a vacancy.", "band_gap_eV": {"HSE06": 3.02, "DD-r²SCAN": 4.08, "HISS": 4.04, "r²SCAN": 1.79}, "level_above_valence_band_eV": {"HSE06": 1.17, "DD-r²SCAN": 1.53, "HISS": 1.45, "r²SCAN": 0.45}, "distance_between_the_minima_u½Å": {"HSE06": 2.13, "DD-r²SCAN": 2.13, "HISS": 2.17, "r²SCAN": 2.05}, "longest_move_of_an_atom_Å": {"HSE06": 0.08, "DD-r²SCAN": 0.08, "HISS": 0.09, "r²SCAN": 0.07}, "part_of_each_relaxation_energy_from_ions_beyond_the_cell_eV": 0.26, "states": [{"charge": 3, "net_spin_μB": 1, "structure_in_HSE06": "One Re lies on a 5-fold site of Ga, with 5 O at 1.77 to 2.08 Å.", "relaxation_energy_eV": {"HSE06": 0.97, "DD-r²SCAN": 1.03, "HISS": 1.09, "r²SCAN": 0.83}, "phonon_energy_meV": {"HSE06": 37, "DD-r²SCAN": 39, "HISS": 40, "r²SCAN": 35}, "Huang_Rhys_factor": {"HSE06": 23.0, "DD-r²SCAN": 24.0, "HISS": 25.0, "r²SCAN": 20.0}}, {"charge": 2, "net_spin_μB": 2, "structure_in_HSE06": "One Re lies on a 5-fold site of Ga, with 5 O at 1.80 to 2.09 Å.", "relaxation_energy_eV": {"HSE06": 1.02, "DD-r²SCAN": 1.08, "HISS": 1.14, "r²SCAN": 0.9}, "phonon_energy_meV": {"HSE06": 37, "DD-r²SCAN": 39, "HISS": 39, "r²SCAN": 35}, "Huang_Rhys_factor": {"HSE06": 24.0, "DD-r²SCAN": 25.0, "HISS": 26.0, "r²SCAN": 22.0}}], "electron_capture": {"reaction": "Re_Ga(+3) + e⁻ → Re_Ga(+2)", "centre": "attractive", "energy_released_eV": {"HSE06": 1.85, "DD-r²SCAN": 2.55, "HISS": 2.6, "r²SCAN": 1.34}, "barrier_rests_on_an_extended_curve_in": "DD-r²SCAN and r²SCAN", "barrier_on_the_curves_eV": {"r²SCAN": 0.05}, "Marcus's_barrier_eV": {"HSE06": 0.18, "DD-r²SCAN": 0.53, "HISS": 0.49, "r²SCAN": 0.07}, "emitted_light_eV": {"HSE06": 0.83, "DD-r²SCAN": 1.47, "HISS": 1.45, "r²SCAN": 0.44}, "its_width_at_0_K_eV": {"HSE06": 0.51, "DD-r²SCAN": 0.53, "HISS": 0.55}, "absorbed_light_that_frees_the_carrier_eV": {"HSE06": 2.82, "DD-r²SCAN": 3.58, "HISS": 3.69}, "doubts_on_the_cross_section": "The coupling is that of one of several orbitals of nearly the same energy, so the carrier's own may differ. With the coupling at Re_Ga(+3) instead, HSE06 gives 8.1e-17 cm². An attractive centre often captures much faster through its hydrogen-like states.", "direct_multiphonon_cross_section_at_300_K_cm²": {"HSE06": 5.9e-18, "DD-r²SCAN": 3.5e-21, "HISS": 7.5e-21, "r²SCAN": 9.1e-17}, "its_range_among_the_hybrids_in_decades": 3.2, "in_HSE06": {"coupling_eV_per_u½Å": 0.0017, "coupling_taken_at": "Re_Ga(+2)", "Sommerfeld_factor_at_300_K": 21.0, "coefficient_at_300_K_cm³_per_s": 1.4e-10, "cross_section_cm²": {"150 K": 4.3e-18, "450 K": 9.4e-18}, "its_activation_energy_near_300_K_eV": 0.03}}, "hole_capture": {"reaction": "Re_Ga(+2) + h⁺ → Re_Ga(+3)", "centre": "repulsive", "energy_released_eV": {"HSE06": 1.17, "DD-r²SCAN": 1.53, "HISS": 1.45, "r²SCAN": 0.45}, "barrier_rests_on_an_extended_curve_in": "HSE06, DD-r²SCAN and HISS", "barrier_on_the_curves_eV": {"HSE06": 0.01, "DD-r²SCAN": 0.07, "HISS": 0.03, "r²SCAN": 0.05}, "Marcus's_barrier_eV": {"HSE06": 0.01, "DD-r²SCAN": 0.05, "HISS": 0.02, "r²SCAN": 0.05}, "emitted_light_eV": {"HSE06": 0.2, "DD-r²SCAN": 0.5, "HISS": 0.36}, "absorbed_light_that_frees_the_carrier_eV": {"HSE06": 2.19, "DD-r²SCAN": 2.61, "HISS": 2.59, "r²SCAN": 1.35}, "doubts_on_the_cross_section": "The coupling along the line is very weak, as it is where symmetry forbids it, so other vibrations, or a band just past the edge, may carry the capture. A point charge overstates the repulsion of so heavy or weakly screened a carrier.", "direct_multiphonon_cross_section_at_300_K_cm²": {"HSE06": 1.4e-22, "DD-r²SCAN": 3.5e-23, "HISS": 8e-23, "r²SCAN": 2.7e-23}, "its_range_among_the_hybrids_in_decades": 0.6, "in_HSE06": {"coupling_eV_per_u½Å": 0.0027, "coupling_taken_at": "Re_Ga(+3)", "Sommerfeld_factor_at_300_K": 1.3e-06, "coefficient_at_300_K_cm³_per_s": 1.1e-15, "cross_section_cm²": {"150 K": 2.4e-24, "450 K": 9e-22}, "its_activation_energy_near_300_K_eV": 0.13}}, "agreement_between_methods": {"the_level_lies": {"in the gap's lower half": "HSE06, DD-r²SCAN, HISS and r²SCAN"}, "the_lower_barrier_on_the_curves_is": {"the hole's": "HSE06, DD-r²SCAN and HISS", "neither, within 0.05 eV or both too high": "r²SCAN"}, "the_electron's_capture_is": {"inverted": "HSE06, DD-r²SCAN, HISS and r²SCAN"}, "the_hole's_capture_is": {"inverted": "HSE06, DD-r²SCAN and HISS", "not inverted": "r²SCAN"}, "range_of_λ_among_the_hybrids_as_percent_of_its_mean": 11}, "atoms_in_HSE06": {"orbital_that_takes_the_carrier": "By Löwdin's projections at x = 0.5 and one k-point, which can make like atoms differ, it has 57% on Re1 (mostly d), 12% on O1 (mostly p), 8% on O4 (mostly p) and 8% on O2 (mostly p), and 1% on the half of the atoms that is furthest from the defect.", "bonds_and_near_distances_that_change_most_Å_from_+3_to_+2": ["In2–O4 2.379 → 2.257", "Zn2–O1 2.228 → 2.114", "Zn1–O2 2.214 → 2.113", "O4–Re1 1.858 → 1.957", "O4–In1 2.336 → 2.252", "O1–Ga1 2.077 → 1.995"], "columns": "atom | place at x = 0, in Å from the defect's middle | move to x = 1, in Å | moments at x = 0 and 1, in μB | Bader charges likewise", "nearest_atoms": ["Re1 | 0.00 0.00 0.00 | 0.03 0.03 -0.03 | 0.68 1.44 | 2.83 2.54", "O1 | 0.10 -1.76 -0.12 | -0.02 -0.05 -0.03 | 0.01 0.10 | -1.10 -1.20", "O2 | -1.48 1.00 -0.15 | -0.07 0.00 -0.02 | 0.04 0.10 | -1.12 -1.19", "O3 | 1.54 0.92 -0.13 | 0.05 0.01 0.01 | 0.11 0.10 | -1.10 -1.14", "O4 | 0.01 0.03 1.86 | -0.01 -0.02 0.07 | 0.07 0.10 | -1.17 -1.25", "O5 | 0.08 0.06 -2.07 | 0.01 0.01 -0.04 | 0.01 0.03 | -1.29 -1.29", "Zn1 | -3.43 -0.04 0.06 | 0.04 0.01 0.01 | 0.00 0.00 | 1.36 1.36", "Ga1 | 1.82 -2.92 0.01 | -0.06 0.04 -0.01 | 0.00 0.00 | 1.99 2.00", "Zn2 | -1.77 -2.95 0.08 | 0.05 0.05 -0.01 | 0.00 0.00 | 1.36 1.36", "In1 | -1.68 1.01 3.14 | 0.03 -0.02 -0.04 | 0.01 0.01 | 1.99 1.99", "In2 | 0.02 -1.95 3.17 | 0.00 0.04 -0.06 | 0.00 0.01 | 1.99 1.99"]}, "curves_in_HSE06": {"columns": "x | Q in u½Å | the cell's energy in eV above its own minimum, of Re_Ga(+3) | of Re_Ga(+2). Brackets mark a point that the curve leaves out, as one charge's electrons are changing their state there or before it, and a dash one that wasn't obtained.", "points": ["-1.78 | -3.80 | 2.611 | –", "-1.32 | -2.82 | 1.410 | –", "-0.88 | -1.88 | 0.609 | (2.433)", "-0.44 | -0.93 | 0.146 | 1.581", "0.00 | 0.00 | 0.000 | 0.763", "0.25 | 0.53 | 0.046 | 0.427", "0.50 | 1.07 | 0.183 | 0.189", "0.75 | 1.60 | 0.406 | 0.047", "1.00 | 2.13 | 0.712 | 0.000", "1.43 | 3.05 | (1.335) | 0.138", "1.90 | 4.05 | – | 0.598", "2.37 | 5.07 | – | 1.399", "2.88 | 6.14 | – | 2.601"]}, "host_crystal": {"primitive_cell_Å": ["6.6346 0.0248 0.0275", "-1.6479 2.8543 0.0000", "1.6985 0.9806 8.6074"], "supercell_matrix": [[-2, -3, 1], [0, 3, -1], [-1, -3, -1]], "nearest_image_Å": 13.2, "means_over_directions_in_r²SCAN": {"optical_permittivity": 4.05, "static_permittivity": 11.9, "mean_longitudinal_optical_phonon_meV": 70}, "masses_of_one_band_and_valley_in_HSE06": {"electron": {"density_of_states": 0.25, "harmonic_mean": 0.25}, "hole": {"density_of_states": 2.1, "harmonic_mean": 1.7}}}, "run_times": ["HSE06 relaxation and search for lower electronic states in our DFT code, 2 runs (168 atoms): 27 to 46 s each on one H200.", "HSE06 relaxation and search for lower electronic states in our DFT code (168 atoms): 30 s on one H100.", "HSE06 in our DFT code: both charges' relaxations, the points of both curves, and the searches for lower electronic states (168 atoms): 269 s on one H200.", "HSE06 relaxation of the perfect supercell, and band edges in the primitive cell, in our DFT code (168 atoms): 20 s on one H200.", "HSE06 electron–phonon couplings with the band edges in our DFT code (168 atoms): 197 s on one H200.", "DD-r²SCAN in our DFT code: both charges' relaxations, the points of both curves, and the searches for lower electronic states (168 atoms): 425 s on one H200.", "DD-r²SCAN relaxation of the perfect supercell, and band edges in the primitive cell, in our DFT code (168 atoms): 27 s on one H200.", "HISS in our DFT code: both charges' relaxations, the points of both curves, and the searches for lower electronic states (168 atoms): 548 s on one H200.", "HISS relaxation of the perfect supercell, and band edges in the primitive cell, in our DFT code (168 atoms): 41 s on one H200.", "r²SCAN in our DFT code: both charges' relaxations, the points of both curves, and the searches for lower electronic states (168 atoms): 1,198 s on 32 vCPUs (Intel Xeon).", "r²SCAN relaxation of the perfect supercell, and band edges in the primitive cell, in our DFT code (168 atoms): 18 s on 32 vCPUs (AMD EPYC)."]}